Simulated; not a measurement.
{"formula": "Ga2SbOCl7", "space_group": "P2_1/m", "property": "electric field gradients and quadrupole couplings", "method": {"name": "r²SCAN+rVV10", "program": "dft", "known_error": "In our tests on 74 crystals, 83 quadrupole couplings of various elements lay typically 10% from the measured ones, and within 25% four times in five, though small ones can be far off."}, "notes": ["The gradients are for atoms at rest. Vzz is the tensor's principal value of largest size. A coupling is the size of eQVzz/h, for the isotope's tabulated quadrupole moment Q (Stone, IAEA, INDC(NDS)-0833, 2021). A site's number counts its element's sites in the structure's order.", "Spin–orbit coupling is left out, which can move the gradients at and beside Sb. In our tests it moved some heavy elements' by next to nothing, and Bi's in Bi₂Se₃ by over half.", "The remaining notes are on the crystal's structure and ground state.", "In a crystal of molecules, the gap in r²SCAN+rVV10 was typically 35 to 45% narrower than by G₀W₀ in our tests."], "values": {"sites": {"Ga": {"Vzz_1e21_V_per_m2": 6.66, "asymmetry": 0.45, "isotope": "69Ga", "quadrupole_coupling_size_MHz": 27.6, "highest_NQR_line_MHz": 14.2}, "Sb": {"Vzz_1e21_V_per_m2": -32.2, "asymmetry": 0.65, "isotope": "121Sb", "quadrupole_coupling_size_MHz": 422, "highest_NQR_line_MHz": 118}, "O": {"Vzz_1e21_V_per_m2": -9.91, "asymmetry": 0.3, "isotope": "17O", "quadrupole_coupling_size_MHz": 6.13, "highest_NQR_line_MHz": 1.81}, "Cl1": {"Vzz_1e21_V_per_m2": 21.3, "asymmetry": 0.01, "Vzz_axis": "towards a neighbouring Sb", "isotope": "35Cl", "quadrupole_coupling_size_MHz": 42.1, "highest_NQR_line_MHz": 21.1}, "Cl2": {"Vzz_1e21_V_per_m2": 18.9, "asymmetry": 0.18, "Vzz_axis": "towards a neighbouring Ga", "isotope": "35Cl", "quadrupole_coupling_size_MHz": 37.4, "highest_NQR_line_MHz": 18.8}, "Cl3": {"Vzz_1e21_V_per_m2": -13.6, "asymmetry": 0.56, "Vzz_axis": "at 88° to its shortest bond (to Ga)", "isotope": "35Cl", "quadrupole_coupling_size_MHz": 26.9, "highest_NQR_line_MHz": 14.1}, "Cl4": {"Vzz_1e21_V_per_m2": 18.7, "asymmetry": 0.28, "Vzz_axis": "towards a neighbouring Ga", "isotope": "35Cl", "quadrupole_coupling_size_MHz": 36.9, "highest_NQR_line_MHz": 18.7}}}, "structure": {"cell": {"a": 6.653, "b": 14.335, "c": 6.856, "beta": 117.08}, "sites": [["Ga", "4f", 0.1723, 0.1304, 0.0055], ["Sb", "2e", 0.3099, 0.25, 0.6731], ["O", "2e", 0.2153, 0.25, 0.9181], ["Cl", "2e", 0.9391, 0.25, 0.3964], ["Cl", "4f", 0.1758, 0.6077, 0.0791], ["Cl", "4f", 0.264, 0.0673, 0.7581], ["Cl", "4f", 0.4159, 0.1145, 0.3425]], "relaxed_in": "r²SCAN+rVV10", "starting_structure": "a calculated one from the Materials Cloud three-dimensional crystals database, as copied in the data set Massive Atomic Diversity"}, "ground_state": {"method": "r²SCAN+rVV10", "program": "dft", "energy_above_hull_meV_per_atom": 2, "magnetic_order": "none"}, "notes_on_the_results": {"notes": ["By Löwdin's projections, Cl1's p orbital along the axis of Vzz holds 1.52 electrons, and the two across it 1.91 each on average; Cl2's p orbital along the axis of Vzz holds 1.60 electrons, and the two across it 1.90 each on average; Cl4's p orbital along the axis of Vzz holds 1.60 electrons, and the two across it 1.90 each on average. These counts move charge from anions to cations, so they compare only between sites with like neighbours, and to about 0.03 electron. In our tests such counts followed large changes of a gradient, but not always those of about 10%."]}, "run_times": {"this_property": ["r²SCAN+rVV10 single point with electric field gradients (22 atoms, 80 k-points): 20 s on 16 vCPUs (AMD EPYC).", "r²SCAN+rVV10 single point (22 atoms, 80 k-points): 30 s on 16 vCPUs (AMD EPYC).", "Together these used 13 vCPU-minutes."]}}